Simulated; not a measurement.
{"formula": "AlN", "space_group": "P6_3mc", "property": "an insulator's quasiparticle gap, as photoemission measures it", "method": {"name": "G₀W₀, starting from the crystal as relaxed in r²SCAN", "program": "dft", "settings": {"start": "HSE06"}, "as_run": ["G₀W₀ from HSE06, by the DFT code, on the structure that r²SCAN relaxed in the DFT code, with the screening's full dependence on frequency and without spin–orbit coupling or phonons."], "by_quantity": ["band gap, least direct gap: G₀W₀ from HSE06"], "in_general": "One step of many-body perturbation theory corrects a starting functional's band edges for screened exchange and correlation. Excitons, phonons and spin–orbit coupling, which usually lower absorption edges, are left out. Started from r²SCAN it averaged 0.1 eV above 24 simple solids' measured gaps, and started from HSE06 0.3, scattering by 0.2. From r²SCAN, shallow filled d levels left gaps too narrow, by 1.4 eV in CuCl and 0.5 in ZnO, probably partly because our basis is incomplete. The DFT code calculates the quasiparticle levels. Our own scripts extrapolate them in plane waves and k-points, interpolate the corrections onto the crystal's denser bands, and for heavy atoms may estimate spin–orbit coupling from its effect in r²SCAN."}, "notes": ["G₀W₀ from HSE06, by the DFT code, on the structure that r²SCAN relaxed in the DFT code, with the screening's full dependence on frequency and without spin–orbit coupling or phonons."], "structure": {"cell": {"a": 3.107, "c": 4.978}, "sites": [["Al", "2b", "1/3", "2/3", 0], ["N", "2b", "1/3", "2/3", 0.3816]], "relaxed_in": "r²SCAN", "starting_structure": "a measured one from the Crystallography Open Database"}, "values": {"band_gap_by_G₀W₀_from_HSE06_in_eV": 6.65, "least_direct_gap_by_G₀W₀_from_HSE06_in_eV": 6.65, "excess_of_the_least_direct_gap_over_the_band_gap_by_G₀W₀_from_HSE06_in_eV": 0}, "notes_on_the_results": {"notes": ["Band gap by G₀W₀: 6.65 eV, direct, at Γ.", "In HSE06, G₀W₀'s two edge states lie 5.60 eV apart. With bare exact exchange in place of HSE06's exchange and correlation they would lie 13.1 eV apart, so screening takes back 6.4 eV. The quasiparticles' weights Z are 0.81 at the top and 0.84 at the bottom.", "Convergence: 144 k-points, with the screening and the empty bands cut off at 100 eV, give an unconverged 6.40 eV. Extrapolating the mesh, from 75 and 144 points, changes that by −0.02 eV. Extrapolating the basis, by runs with harder PAW files and cutoffs of up to 600 eV on a coarser mesh, from r²SCAN, changes it by +0.26 eV. The numerical error is about ±0.06 eV, mostly from the basis."], "on_the_method": {"caveats": ["The numerical error is about ±0.06 eV, mostly from the basis."], "uncertainty_of_the_calculation": {"band gap": "0.06 eV"}}}, "run_times": {"this_calculation": ["G₀W₀@HSE06 quasiparticle energies with their ground state, 2 runs (4 atoms, 102 bands, 100 eV screening cutoff): 53 s (144 k-points) and 96 s (75 k-points) on 4 vCPUs (Intel Xeon).", "G₀W₀@r²SCAN quasiparticle energies with their ground state, 4 runs (4 atoms, 18 k-points): from 6 s (102 bands, 100 eV screening cutoff) to 26 min (1,405 bands, 600 eV screening cutoff) on 4 vCPUs (Intel Xeon), summing to 38 min.", "r²SCAN single point with band energies (4 atoms, 320 k-points, bands at 26 k-points): 3 s on 4 vCPUs (Intel Xeon).", "Together these used 2.7 vCPU-hours."]}}